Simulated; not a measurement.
{"property": "how strain changes a hop's barrier", "host": "fluorite-type CaF2", "formula": "CaF2", "defect": "an interstitial Cu", "symbol": "Cu_i", "method": "Plane-wave PAW DFT, in a supercell of 120 sites with one k-point away from Γ, Gaussian smearing of 0.01 eV and no symmetry, at 0 K and without vibrations, dispersion or spin–orbit coupling. The starts are the lowest form and the highest saddle of the lowest path for long-range travel that a search with elastic bands had found in r²SCAN, without strain and with an older build. r²SCAN relaxed the atoms to 0.005 eV/Å without strain, and to 0.01 at each strain of the series. The saddle, to twice those forces, came from a minimum-mode search that tested its curvature and order once but not its ends, and was mostly followed by relaxations across that mode and our own Newton steps along it. HSE06 and PBEsol each moved the atoms again, without strain. Each method has its own lattice and elastic constants, and its cutoff's middle is 570 eV in r²SCAN, 510 eV in HSE06 and 510 eV in PBEsol. Each relaxed cell was searched for lower electronic states, with an open shell's net spin held. A strained one starts from the unstrained structure and magnetic order, so another form may come lower under strain. Dipoles come from the stress less the perfect supercell's, averaged over the defect's own symmetry. Charged formation energies have Kumagai and Oba's correction, with r²SCAN's static permittivity and its slope in the strain. Their dipoles take the band edge's own slope, in place of the program's estimated offset. A barrier is a plain difference of energies.", "known_error": "This kind missed its check against measurements. The main methods missed five measured migration volumes, all small, by 93% of their mean size on average. Only one was in a host with a gap, germanium, where r²SCAN has the right sign but over twice the size. No saddle's anisotropy was checked. A migration volume can depend on the supercell's size, mostly in oxides and Ge. In r²SCAN a larger supercell changed 13 of 77 migration volumes by over 10% and 0.5 Å³, with a median of 19% among those. Ten of them were among the 32 in oxides, and two among the five in Ge.", "definitions": "Strain and stress are positive in tension. The conventional cell's a lies along x and its b in the plane of x and y, and tensors are listed as xx, yy, zz, yz, xz and xy. The elastic dipole is minus the formation energy's slope in the strain, with the atoms' chemical potentials fixed. The relaxation volume is that energy's slope in the pressure, where 1 Å³ is 6.24 meV/GPa. It's the crystal's change of volume at a fixed number of sites. An atom's listed neighbours are only its nearest, and may leave out bonds that are over about a tenth longer. A charged defect's values depend on where its electrons go, and have the Fermi level tied to the valence band's top unless they name the conduction band. Where a strain splits either edge, dipoles and slopes take its mean. The barrier is the saddle's energy over the lowest form's, which needn't lie beside it, and leaves out the defect's formation. The migration dipole is the saddle's less the mean over the lowest form's orientations, and a positive migration volume means that pressure raises the barrier. Under biaxial strain the crystal is a film on the named plane with a free face, and under uniaxial stress a bar along the named direction with free sides, both by linear elasticity. Slopes are for the printed orientation under each equivalent plane or direction. The series takes at each sign the one that lowers the energy most, as if the defect could turn, and does so for the form and the saddle separately, so it gives the easiest copy of this hop, which needn't be enough for long-range travel. The barrier's slopes hold only while a strain splits the lowest form's orientations by less than kT.", "notes": ["Another form lay within 0.15 eV of the lowest, and could fall below it under strain.", "This charge needn't be the stable one at a given Fermi level.", "The series changes the barrier by more than the margin at which the search met another saddle on this path. No such rival was strained, so at the larger strains this needn't be the barrier to travel.", "All the methods share a supercell and k-point that needn't have the host's symmetry. Where an unpaired electron has nearly equal orbitals to choose from, that can pick one or turn the dipole."], "host_crystal": {"space_group": "Fm-3m", "a_b_c_Å": {"r²SCAN": [5.438, 5.438, 5.438], "HSE06": [5.468, 5.468, 5.468], "PBEsol": [5.42, 5.42, 5.42]}, "volume_per_atom_Å3": {"r²SCAN": 13.4, "HSE06": 13.62, "PBEsol": 13.27}, "bulk_modulus_GPa": {"r²SCAN": 89, "HSE06": 83, "PBEsol": 86}, "elastic_constants_in_r²SCAN_GPa": {"C11": 172, "C12": 48, "C44": 35}, "band_gap_eV": {"r²SCAN": 8.03, "HSE06": 9.34, "PBEsol": 7.24}, "gap_under_pressure_meV_per_GPa": {"r²SCAN": 67.1, "HSE06": 76.0, "PBEsol": 67.5}}, "lowest_form": {"charge": 2, "net_spin_μB": 1, "structure_in_r²SCAN": {"point_group_within_0.04_Å": "mmm", "in_words": "One Cu lies between the sites, with 4 F at 1.96 to 1.97 Å. The host's other largest moves are F by 0.41 Å, F by 0.41 Å, F by 0.40 Å and F by 0.40 Å. The largest moments, in μB, are 0.74 on Cu.", "nearest_atoms_Å": ["Cu 0.00 0.00 0.00", "F -1.09 1.09 -1.21", "F 1.09 -1.09 1.21", "F 1.10 -1.09 -1.21", "F -1.10 1.09 1.21"]}, "Bader_charges_and_volumes_in_r²SCAN": "Cu +1.33 e and 8.4 Å³; the perfect host's Ca +1.69 e and 11.3 Å³; the perfect host's F -0.85 e and 14.4 Å³", "elastic_dipole_eV": {"r²SCAN": [10.7, 10.7, 10.9, 0.0, 0.0, 2.5], "HSE06": [11.1, 11.1, 11.0, 0.2, 0.2, 2.5], "PBEsol": [10.8, 10.8, 10.9, 0.0, 0.0, 2.4]}, "relaxation_volume_Å3": {"r²SCAN": 19.3, "HSE06": 21.2, "PBEsol": 20.1}, "relaxation_volume_with_the_Fermi_level_at_the_conduction_band_Å3": {"r²SCAN": 40.8, "HSE06": 45.6, "PBEsol": 41.8}}, "saddle": {"charge": 2, "net_spin_μB": 1, "structure_in_r²SCAN": {"point_group_within_0.04_Å": "1", "in_words": "One Cu has 4 F at 1.79 to 1.92 Å, and lies 0.78 Å from a site of F, which in the perfect crystal has 4 neighbours at a mean 2.35 Å. One F lies between the sites, with 1 Cu at 1.79 Å and 2 Ca at 2.23 to 2.27 Å. One F lies between the sites, with 3 Ca at 2.18 to 2.20 Å and 4 F at 2.39 to 2.55 Å. A site of F, which in the perfect crystal has 4 neighbours at a mean 2.35 Å, is empty, with 3 Ca at 2.41 Å and 1 Ca at 2.56 Å from its middle. The host's other largest moves are Ca by 0.54 Å, Ca by 0.52 Å, F by 0.52 Å and Ca by 0.51 Å. The largest moments, in μB, are 0.73 on Cu and 0.10 on F.", "nearest_atoms_Å": ["F 0.27 0.23 -0.52", "F -0.36 -0.33 1.76", "Cu -0.17 -0.18 -2.20", "F 0.18 0.19 -3.98", "F -2.00 0.34 -1.86", "F 0.33 -2.01 -1.89", "Ca -1.31 -1.30 0.05", "Ca -1.11 1.63 2.41", "Ca 1.60 -1.08 2.44", "Ca 1.82 1.83 -0.37", "F 0.34 0.34 3.94", "F -2.68 0.25 0.88", "F 0.23 -2.66 0.89", "Ca 2.04 -1.31 -3.35", "Ca -1.32 2.04 -3.34"]}, "Bader_charges_and_volumes_in_r²SCAN": "Cu +1.29 e and 10.1 Å³; F -0.71 e and 12.9 Å³; F -0.82 e and 13.0 Å³", "elastic_dipole_eV": {"r²SCAN": [15.1, 15.2, 21.7, -1.4, -1.7, -2.4], "HSE06": [15.2, 15.2, 22.2, -1.3, -1.8, -2.5], "PBEsol": [14.9, 15.0, 21.2, -1.3, -1.6, -2.2]}, "relaxation_volume_Å3": {"r²SCAN": 31.0, "HSE06": 33.6, "PBEsol": 31.5}, "relaxation_volume_with_the_Fermi_level_at_the_conduction_band_Å3": {"r²SCAN": 52.5, "HSE06": 58.0, "PBEsol": 53.1}}, "hop": {"largest_moves_between_its_ends": "Cu by (1.4, 1.3, 1.2) Å, F by (-1.0, -0.9, 0.9) Å and F by (0.0, 0.1, 1.6) Å", "barrier_eV": {"r²SCAN": 2.06, "HSE06": 1.89, "PBEsol": 1.91}, "migration_dipole_eV": {"r²SCAN": [4.4, 4.5, 11.0, -1.4, -1.7, -2.4], "HSE06": [4.2, 4.2, 11.2, -1.3, -1.8, -2.5], "PBEsol": [4.1, 4.2, 10.4, -1.3, -1.6, -2.2]}, "migration_volume_Å3": {"r²SCAN": 11.9, "HSE06": 12.6, "PBEsol": 11.5}, "slopes_of_the_barrier": {"meV_per_%_of_biaxial_strain": {"(0 0 1)": {"r²SCAN": -27, "HSE06": -26, "PBEsol": -24}, "(0 1 0)": {"r²SCAN": -129, "HSE06": -132, "PBEsol": -121}, "(1 0 0)": {"r²SCAN": -131, "HSE06": -132, "PBEsol": -123}}, "meV_per_%_of_strain_under_uniaxial_stress": {"[1 1 0]": {"r²SCAN": 29, "HSE06": 30, "PBEsol": 27}, "[1 -1 0]": {"r²SCAN": -43, "HSE06": -43, "PBEsol": -39}, "[1 0 -1]": {"r²SCAN": -59, "HSE06": -60, "PBEsol": -55}, "[0 1 1]": {"r²SCAN": -14, "HSE06": -15, "PBEsol": -13}, "[1 0 1]": {"r²SCAN": -9, "HSE06": -8, "PBEsol": -7}, "[0 1 -1]": {"r²SCAN": -55, "HSE06": -54, "PBEsol": -51}}}, "classical_rates_with_an_assumed_prefactor_of_1e13_per_s": {"at_400_°C": {"log10_of_hops_per_s": {"r²SCAN": -2.4, "HSE06": -1.2, "PBEsol": -1.3}, "factor_at_1_GPa_of_pressure": {"r²SCAN": 0.28, "HSE06": 0.26, "PBEsol": 0.29}, "range_of_the_methods_in_decades": 1.2}}}, "agreement_of_the_methods": "Each of the defect's volumes and slopes has 3 methods. Of the 14 that aren't close to zero, they agree on every sign, and their range is a median 9% of the largest size.", "series_in_r²SCAN": {"hydrostatic_pressure": {"volume_change_%": [-1.5, 0.0, 1.5], "pressure_GPa": [1.39, 0.0, -1.29], "lowest_form": {"mean_distance_from_Cu_to_its_4_nearest_F_Å": [1.97, 1.963, 1.956]}, "saddle": {"mean_distance_from_Cu_to_its_4_nearest_F_Å": [1.872, 1.872, 1.872]}, "barrier_eV": [2.16, 2.058, 1.96]}, "biaxial_strain_on_(0 0 1)_unless_another_is_named": {"strain_%": [-2.0, -1.0, 0.0, 1.0, 2.0], "stress_GPa": [-4.1, -1.99, 0.0, 1.87, 3.64], "volume_change_per_unit_strain": 1.44, "lowest_form": {"plane": ["(0 0 1)", "(0 0 1)", null, "(0 1 0)", "(0 1 0)"], "mean_distance_from_Cu_to_its_4_nearest_F_Å": [1.976, 1.969, 1.963, 1.955, 1.949]}, "saddle": {"plane": ["(0 0 1)", "(0 0 1)", null, "(1 0 0)", "(1 0 0)"], "mean_distance_from_Cu_to_its_4_nearest_F_Å": [1.871, 1.872, 1.872, 1.872, 1.872]}, "barrier_eV": [2.101, 2.083, 2.058, 1.921, 1.768]}, "uniaxial_stress_along_[1 1 0]_unless_another_is_named": {"strain_%": [-1.0, 0.0, 1.0], "stress_GPa": [-1.04, 0.0, 1.02], "volume_change_per_unit_strain": 0.38, "lowest_form": {"direction": ["[1 -1 0]", null, "[1 1 0]"], "mean_distance_from_Cu_to_its_4_nearest_F_Å": [1.96, 1.963, 1.956]}, "saddle": {"direction": ["[1 1 0]", null, "[1 0 -1]"], "mean_distance_from_Cu_to_its_4_nearest_F_Å": [1.873, 1.872, 1.873]}, "barrier_eV": [2.067, 2.058, 2.03]}}, "run_times": ["r²SCAN relaxation and search for lower states of the perfect supercell, in the DFT code (120 atoms): 142 s on 8 vCPUs (AMD EPYC).", "r²SCAN relaxation and search for lower states, in the DFT code (121 atoms): 256 s on 8 vCPUs (AMD EPYC 9755).", "r²SCAN relaxations and searches for lower states under strain of the perfect supercell, in the DFT code, 7 runs (120 atoms): 189 to 493 s each on 8 vCPUs (AMD EPYC, Intel Xeon).", "r²SCAN relaxations and searches for lower states under strain, in the DFT code (121 atoms): 1,614 s on 8 vCPUs (AMD EPYC 9755).", "r²SCAN saddle search and search for lower states, in the DFT code (121 atoms): 1,827 s on 8 vCPUs (AMD EPYC 9755).", "r²SCAN saddle searches and searches for lower states under strain, in the DFT code (121 atoms): 2,128 s on 8 vCPUs (AMD EPYC 9755).", "HSE06 relaxation and search for lower states of the perfect supercell, in the DFT code (120 atoms): 22 s on one H200.", "HSE06 relaxation and search for lower states, in the DFT code (121 atoms): 26 s on one H100.", "HSE06 saddle search and search for lower states, in the DFT code (121 atoms): 43 s on one H100.", "PBEsol relaxation and search for lower states of the perfect supercell, in the DFT code (120 atoms): 75 s on 8 vCPUs (AMD EPYC).", "PBEsol relaxation and search for lower states, in the DFT code (121 atoms): 192 s on 8 vCPUs (AMD EPYC 9755).", "PBEsol saddle search and search for lower states, in the DFT code (121 atoms): 224 s on 8 vCPUs (AMD EPYC 9755)."]}